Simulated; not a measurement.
{"formula": "AgGaO2", "space_group": "R-3m", "property": "dielectric response", "method": {"name": "r²SCAN perturbation theory, at 0 K", "program": "dft", "known_error": "In our tests against measurements, in r²SCAN, electronic permittivities over 5, in transition metals' compounds, were typically 16% too high (12 crystals), and static ones under 20 in those compounds were 13% off (10, mostly measured at room temperature)."}, "notes": ["In our tests on crystals that have gaps under 1.5 eV and no Pb or Bi, the electronic permittivity was up to 40% off.", "The indices and the reflectance, at normal incidence, hold well below the gap and above the vibrations, and the polarisability is by Clausius and Mossotti's relation. A single permittivity is a mean over directions, and the single index and the reflectance follow from the mean electronic permittivity. The principal indices are listed lowest first, and the birefringence is their spread.", "Tensors have x along a and y in the plane of a and b, and a Born tensor is that of the atom at its site's listed position, with a row for each direction of the field.", "The listed frequencies are harmonic, at Γ and transverse, with each degenerate set given once. Stability away from Γ wasn't calculated.", "The remaining notes are on the crystal's structure and ground state.", "r²SCAN puts Cu's and Ag's filled d levels too high, so such a compound's gap is typically 0.8 to 1.5 eV too narrow, and can close."], "values": {"static_permittivity": 10.6, "electronic_permittivity": 5.57, "ionic_permittivity": 5.07, "refractive_index": 2.36, "principal_refractive_indices": [2.295, 2.393, 2.393], "birefringence": 0.098, "reflectance_below_the_gap": 0.164, "electronic_polarisability_Å3_per_formula_unit": 6.9, "static_permittivity_tensor": [[11.8, 0, 0], [0, 11.8, 0], [0, 0, 8.28]], "electronic_permittivity_tensor": [[5.72, 0, 0], [0, 5.72, 0], [0, 0, 5.26]], "born_charges_e": [{"site": "Ag", "mean": 1.17, "tensor": [[0.78, 0, 0], [0, 0.78, 0], [0, 0, 1.96]]}, {"site": "Ga", "mean": 3.25, "tensor": [[3.45, 0, 0], [0, 3.45, 0], [0, 0, 2.87]]}, {"site": "O", "mean": -2.21, "tensor": [[-2.11, 0, 0], [0, -2.11, 0], [0, 0, -2.41]]}], "infrared_active_frequencies_cm-1": [81, 292, 365, 548], "permittivity_that_each_adds": [0.3, 0.0, 3.76, 1.0], "other_optical_frequencies_cm-1": [361, 670], "highest_polar_longitudinal_frequency_cm-1": 687}, "measured": ["Measured: highest zone-centre phonon 674 cm⁻¹ (3-layer polytype, powder, Raman)."], "structure": {"cell": {"a": 2.984, "c": 18.626}, "sites": [["Ag", "3a", 0, 0, 0], ["Ga", "3b", 0, 0, 0.5], ["O", "6c", 0, 0, 0.1128]], "relaxed_in": "r²SCAN", "starting_structure": "a calculated one from the Open Quantum Materials Database"}, "ground_state": {"method": "r²SCAN", "program": "dft", "energy_above_hull_meV_per_atom": 0, "magnetic_order": "none"}, "notes_on_the_results": {"notes": ["Of the 5.07 that the ions add to the mean permittivity, 3.76 comes from the vibration at 365 cm⁻¹ (kinetic energy 73% O and 27% Ga) and 1.00 from that at 548 cm⁻¹ (82% O and 14% Ga). The lowest vibration that adds 0.1 or more is at 81 cm⁻¹ (48% Ag, 39% Ga and 12% O), and adds 0.30. The polar vibrations' mean frequency, weighted by what each adds and taken over inverse squares, is 255 cm⁻¹.", "The lowest optical vibration's kinetic energy is 48% Ag, 39% Ga and 12% O, and the highest one's 100% O.", "The structure's symmetry forbids piezoelectricity."]}, "run_times": {"this_property": ["r²SCAN DFPT Γ-point phonons, permittivity and Born charges with their ground state (4 atoms, 432 k-points, 576-point k-mesh for the field's response in a reduced basis): 3.5 min on 4 vCPUs (Intel Xeon)."]}}